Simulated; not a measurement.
{"material": "amorphous Ba₀.₅Si₀.₅O₀.₉₁N₀.₃₉ on GaN", "family": "amorphous insulators on GaN and silicon carbide", "design": {"channel": "GaN", "host": "Si", "guest": "Ba", "share": 0.5, "nitrogen": 0.3}, "what": "one periodic stack of amorphous Ba₀.₅Si₀.₅O₀.₉₁N₀.₃₉ and GaN(0001), with two interfaces", "formula": "Ba25Ga120H18N142O51Si25", "method": "Quenched from the melt with the learned potential PET-MAD, and partly relaxed in r²SCAN with the channel's inner planes held. The barriers use this stack's line-up, HSE06 edges for the channel, and dielectric-dependent PBE0 edges for the vibrating glass. The channel is two mirrored halves, whose backs are capped with hydrogen and face each other across a gap.", "check_against_measurements": {"summary": "Barriers for holes were compared with 18 photoemission values from three groups, mostly of simple oxides on GaN. A change of insulator within one group's values was 0.63 eV off, against 1.03 eV for predicting no change, but among the metal oxides alone it was hardly better than predicting no change. Barriers for electrons failed the same check (1.6 eV off, no better than no change), and oxynitrides, the interface's own dipole and the other properties are unchecked.", "properties": {"barrier for holes": {"bar": "missed, with an error in a change of 0.63 eV, where 0.5 was allowed and predicting no change gives 1.03", "least_change_taken_as_resolved": "0.65 eV"}}, "failed": {"barrier for electrons": "an error in a change of 1.63 eV, against a bar of 0.50 and 1.60 for predicting no change"}}, "known_limit": "Against 12 measured cases on GaN and SiC, ten of this method's conduction edges were within about 0.8 eV, as often high as low. MgO's was about 3 eV too low, and that of an oxide of Al and Ti 1.5 eV too high. So a change in the barrier for electrons between insulators was no better than predicting none.", "caveats": ["By our own rule, a cell is partly crystallised if its cations' strongest Bragg peak is over half a perfect crystal's. Glassy ones have 0.15 to 0.4 of it, and some lie between.", "The hybrid's gaps of these glasses can miss those of real films by about 2 eV either way. Silica's is 9.9 eV against a measured 8.9 (Afanas'ev and Stesmans, 2000), and MgO's barriers on GaN are 2.3 eV for holes and 0.1 for electrons, against a measured 1.2 and 2.8 (Supardan and colleagues, 2019)."], "against_photoemission": "This very pair wasn't compared. In the check's SiO₂ on GaN, the barrier for holes is within 0.1 eV of the median of 2 series of measurements (whose values span 1.2 eV). Nitrogen moves the valence edge, and this design may miss by another amount.", "quench_ps": 13.8, "partly_crystallised": false, "strongest_bragg_peak_of_the_cations": 0.187, "barriers_ev": {"electrons": 1.445, "holes": 0.131}, "r2scan_gap_at_one_k_point_ev": 1.238, "largest_force_left_ev_angstrom": 0.107, "structure_from_learned_potential": {"lattice_angstrom": [[9.567, 5.524, 0.0], [-9.567, 5.524, 0.0], [0.0, 0.0, 51.725]], "sites_fractional": [["Ga", 0.9909, 0.515, 0.5434], ["Ga", 0.1747, 0.8383, 0.5422], ["Ga", 0.9987, 1.0, 0.5356], ["Ga", 0.1687, 0.3379, 0.5413], ["Ga", 0.336, 0.6659, 0.5419], ["Ga", 0.3331, 0.1675, 0.5433], ["Ga", 0.5024, 0.4982, 0.543], ["Ga", 0.6667, 0.8262, 0.5441], ["Ga", 0.5033, 0.0047, 0.5427], ["Ga", 0.6646, 0.3313, 0.5411], ["Ga", 0.8425, 0.6586, 0.5424], ["Ga", 0.8369, 0.1698, 0.5462], ["N", 0.169, 0.6685, 0.5305], ["N", 0.3364, 0.0042, 0.5299], ["N", 0.1668, 0.1671, 0.5295], ["N", 0.3368, 0.5011, 0.5291], ["N", 0.5023, 0.8367, 0.5307], ["N", 0.4976, 0.3314, 0.5295], ["N", 0.6743, 0.6623, 0.5304], ["N", 0.8308, 0.9995, 0.5308], ["N", 0.6717, 0.1665, 0.5306], ["N", 0.8243, 0.4906, 0.5269], ["N", 0.0041, 0.8347, 0.5301], ["N", 0.0006, 0.3432, 0.5325], ["Ga", 0.167, 0.666, 0.4925], ["Ga", 0.3343, 0.001, 0.4923], ["Ga", 0.1689, 0.1684, 0.4914], ["Ga", 0.3345, 0.5005, 0.4919], ["Ga", 0.5003, 0.8341, 0.4927], ["Ga", 0.5002, 0.334, 0.4922], ["Ga", 0.6675, 0.6655, 0.4928], ["Ga", 0.8303, 1.0, 0.4922], ["Ga", 0.6677, 0.1668, 0.4927], ["Ga", 0.8321, 0.4985, 0.4908], ["Ga", 0.0002, 0.8316, 0.4915], ["Ga", 0.999, 0.3348, 0.4935], ["N", 0.0, 0.5, 0.4799], ["N", 0.1667, 0.8333, 0.4799], ["N", 0.0, 0.0, 0.4799], ["N", 0.1667, 0.3333, 0.4799], ["N", 0.3333, 0.6667, 0.4799], ["N", 0.3333, 0.1667, 0.4799], ["N", 0.5, 0.5, 0.4799], ["N", 0.6667, 0.8333, 0.4799], ["N", 0.5, 0.0, 0.4799], ["N", 0.6667, 0.3333, 0.4799], ["N", 0.8333, 0.6667, 0.4799], ["N", 0.8333, 0.1667, 0.4799], ["Ga", 0.0, 0.5, 0.442], ["Ga", 0.1667, 0.8333, 0.442], ["Ga", 0.0, 0.0, 0.442], ["Ga", 0.1667, 0.3333, 0.442], ["Ga", 0.3333, 0.6667, 0.442], ["Ga", 0.3333, 0.1667, 0.442], ["Ga", 0.5, 0.5, 0.442], ["Ga", 0.6667, 0.8333, 0.442], ["Ga", 0.5, 0.0, 0.442], ["Ga", 0.6667, 0.3333, 0.442], ["Ga", 0.8333, 0.6667, 0.442], ["Ga", 0.8333, 0.1667, 0.442], ["N", 0.1667, 0.6667, 0.4296], ["N", 0.3333, 1.0, 0.4296], ["N", 0.1667, 0.1667, 0.4296], ["N", 0.3333, 0.5, 0.4296], ["N", 0.5, 0.8333, 0.4296], ["N", 0.5, 0.3333, 0.4296], ["N", 0.6667, 0.6667, 0.4296], ["N", 0.8333, 1.0, 0.4296], ["N", 0.6667, 0.1667, 0.4296], ["N", 0.8333, 0.5, 0.4296], ["N", 0.0, 0.8333, 0.4296], ["N", 1.0, 0.3333, 0.4296], ["Ga", 0.1667, 0.6667, 0.3918], ["Ga", 0.3333, 1.0, 0.3918], ["Ga", 0.1667, 0.1667, 0.3918], ["Ga", 0.3333, 0.5, 0.3918], ["Ga", 0.5, 0.8333, 0.3918], ["Ga", 0.5, 0.3333, 0.3918], ["Ga", 0.6667, 0.6667, 0.3918], ["Ga", 0.8333, 1.0, 0.3918], ["Ga", 0.6667, 0.1667, 0.3918], ["Ga", 0.8333, 0.5, 0.3918], ["Ga", 0.0, 0.8333, 0.3918], ["Ga", 1.0, 0.3333, 0.3918], ["N", 0.0, 0.5, 0.3794], ["N", 0.1667, 0.8333, 0.3794], ["N", 0.0, 0.0, 0.3794], ["N", 0.1667, 0.3333, 0.3794], ["N", 0.3333, 0.6667, 0.3794], ["N", 0.3333, 0.1667, 0.3794], ["N", 0.5, 0.5, 0.3794], ["N", 0.6667, 0.8333, 0.3794], ["N", 0.5, 0.0, 0.3794], ["N", 0.6667, 0.3333, 0.3794], ["N", 0.8333, 0.6667, 0.3794], ["N", 0.8333, 0.1667, 0.3794], ["Ga", 0.0, 0.5, 0.3416], ["Ga", 0.1667, 0.8333, 0.3416], ["Ga", 0.0, 0.0, 0.3416], ["Ga", 0.1667, 0.3333, 0.3416], ["Ga", 0.3333, 0.6667, 0.3416], ["Ga", 0.3333, 0.1667, 0.3416], ["Ga", 0.5, 0.5, 0.3416], ["Ga", 0.6667, 0.8333, 0.3416], ["Ga", 0.5, 0.0, 0.3416], ["Ga", 0.6667, 0.3333, 0.3416], ["Ga", 0.8333, 0.6667, 0.3416], ["Ga", 0.8333, 0.1667, 0.3416], ["N", 0.1667, 0.6667, 0.3292], ["N", 0.3333, 1.0, 0.3292], ["N", 0.1667, 0.1667, 0.3292], ["N", 0.3333, 0.5, 0.3292], ["N", 0.5, 0.8333, 0.3292], ["N", 0.5, 0.3333, 0.3292], ["N", 0.6667, 0.6667, 0.3292], ["N", 0.8333, 1.0, 0.3292], ["N", 0.6667, 0.1667, 0.3292], ["N", 0.8333, 0.5, 0.3292], ["N", 0.0, 0.8333, 0.3292], ["N", 1.0, 0.3333, 0.3292], ["H", 0.3333, 1.0, 0.3095], ["H", 0.1667, 0.1667, 0.3095], ["H", 0.3333, 0.5, 0.3095], ["H", 0.5, 0.8333, 0.3095], ["H", 0.6667, 0.6667, 0.3095], ["H", 0.6667, 0.1667, 0.3095], ["H", 0.8333, 0.5, 0.3095], ["H", 0.0, 0.8333, 0.3095], ["H", 1.0, 0.3333, 0.3095], ["Ga", 0.0009, 0.5087, 0.9985], ["Ga", 0.1767, 0.8548, 0.9967], ["Ga", 0.9937, 0.9977, 0.9941], ["Ga", 0.164, 0.3294, 0.9968], ["Ga", 0.3425, 0.6674, 0.997], ["Ga", 0.3158, 0.1424, 0.9986], ["Ga", 0.5195, 0.505, 0.0014], ["Ga", 0.6703, 0.8399, 0.0096], ["Ga", 0.5014, 0.0073, 0.9974], ["Ga", 0.6614, 0.3317, 0.009], ["Ga", 0.8137, 0.6492, 0.9977], ["Ga", 0.8385, 0.1757, 0.0013], ["N", 0.1752, 0.6769, 0.0092], ["N", 0.3406, 0.9986, 0.015], ["N", 0.1594, 0.1603, 0.0112], ["N", 0.3403, 0.4967, 0.0102], ["N", 0.5015, 0.8386, 0.0119], ["N", 0.4877, 0.3218, 0.0119], ["N", 0.6708, 0.6746, 0.0155], ["N", 0.8371, 0.0078, 0.0133], ["N", 0.669, 0.1676, 0.0132], ["N", 0.8296, 0.4992, 0.0139], ["N", 0.9904, 0.8258, 0.008], ["N", 0.0057, 0.3436, 0.0122], ["Ga", 0.1687, 0.6699, 0.0482], ["Ga", 0.3339, 0.9996, 0.051], ["Ga", 0.1653, 0.1658, 0.0488], ["Ga", 0.3327, 0.4989, 0.0488], ["Ga", 0.4963, 0.8338, 0.0504], ["Ga", 0.4947, 0.3305, 0.0508], ["Ga", 0.6677, 0.6659, 0.0524], ["Ga", 0.8378, 0.0037, 0.0511], ["Ga", 0.6663, 0.1635, 0.0511], ["Ga", 0.8363, 0.5027, 0.0513], ["Ga", 0.9992, 0.8332, 0.0479], ["Ga", 0.0022, 0.3359, 0.0497], ["N", 0.0, 0.5, 0.0626], ["N", 0.1667, 0.8333, 0.0626], ["N", 0.0, 0.0, 0.0626], ["N", 0.1667, 0.3333, 0.0626], ["N", 0.3333, 0.6667, 0.0626], ["N", 0.3333, 0.1667, 0.0626], ["N", 0.5, 0.5, 0.0626], ["N", 0.6667, 0.8333, 0.0626], ["N", 0.5, 0.0, 0.0626], ["N", 0.6667, 0.3333, 0.0626], ["N", 0.8333, 0.6667, 0.0626], ["N", 0.8333, 0.1667, 0.0626], ["Ga", 0.0, 0.5, 0.1004], ["Ga", 0.1667, 0.8333, 0.1004], ["Ga", 0.0, 0.0, 0.1004], ["Ga", 0.1667, 0.3333, 0.1004], ["Ga", 0.3333, 0.6667, 0.1004], ["Ga", 0.3333, 0.1667, 0.1004], ["Ga", 0.5, 0.5, 0.1004], ["Ga", 0.6667, 0.8333, 0.1004], ["Ga", 0.5, 0.0, 0.1004], ["Ga", 0.6667, 0.3333, 0.1004], ["Ga", 0.8333, 0.6667, 0.1004], ["Ga", 0.8333, 0.1667, 0.1004], ["N", 0.1667, 0.6667, 0.1128], ["N", 0.3333, 1.0, 0.1128], ["N", 0.1667, 0.1667, 0.1128], ["N", 0.3333, 0.5, 0.1128], ["N", 0.5, 0.8333, 0.1128], ["N", 0.5, 0.3333, 0.1128], ["N", 0.6667, 0.6667, 0.1128], ["N", 0.8333, 1.0, 0.1128], ["N", 0.6667, 0.1667, 0.1128], ["N", 0.8333, 0.5, 0.1128], ["N", 0.0, 0.8333, 0.1128], ["N", 1.0, 0.3333, 0.1128], ["Ga", 0.1667, 0.6667, 0.1506], ["Ga", 0.3333, 1.0, 0.1506], ["Ga", 0.1667, 0.1667, 0.1506], ["Ga", 0.3333, 0.5, 0.1506], ["Ga", 0.5, 0.8333, 0.1506], ["Ga", 0.5, 0.3333, 0.1506], ["Ga", 0.6667, 0.6667, 0.1506], ["Ga", 0.8333, 1.0, 0.1506], ["Ga", 0.6667, 0.1667, 0.1506], ["Ga", 0.8333, 0.5, 0.1506], ["Ga", 0.0, 0.8333, 0.1506], ["Ga", 1.0, 0.3333, 0.1506], ["N", 0.0, 0.5, 0.163], ["N", 0.1667, 0.8333, 0.163], ["N", 0.0, 0.0, 0.163], ["N", 0.1667, 0.3333, 0.163], ["N", 0.3333, 0.6667, 0.163], ["N", 0.3333, 0.1667, 0.163], ["N", 0.5, 0.5, 0.163], ["N", 0.6667, 0.8333, 0.163], ["N", 0.5, 0.0, 0.163], ["N", 0.6667, 0.3333, 0.163], ["N", 0.8333, 0.6667, 0.163], ["N", 0.8333, 0.1667, 0.163], ["Ga", 0.0, 0.5, 0.2008], ["Ga", 0.1667, 0.8333, 0.2008], ["Ga", 0.0, 0.0, 0.2008], ["Ga", 0.1667, 0.3333, 0.2008], ["Ga", 0.3333, 0.6667, 0.2008], ["Ga", 0.3333, 0.1667, 0.2008], ["Ga", 0.5, 0.5, 0.2008], ["Ga", 0.6667, 0.8333, 0.2008], ["Ga", 0.5, 0.0, 0.2008], ["Ga", 0.6667, 0.3333, 0.2008], ["Ga", 0.8333, 0.6667, 0.2008], ["Ga", 0.8333, 0.1667, 0.2008], ["N", 0.1667, 0.6667, 0.2132], ["N", 0.3333, 1.0, 0.2132], ["N", 0.1667, 0.1667, 0.2132], ["N", 0.3333, 0.5, 0.2132], ["N", 0.5, 0.8333, 0.2132], ["N", 0.5, 0.3333, 0.2132], ["N", 0.6667, 0.6667, 0.2132], ["N", 0.8333, 1.0, 0.2132], ["N", 0.6667, 0.1667, 0.2132], ["N", 0.8333, 0.5, 0.2132], ["N", 0.0, 0.8333, 0.2132], ["N", 1.0, 0.3333, 0.2132], ["H", 0.3333, 1.0, 0.2329], ["H", 0.1667, 0.1667, 0.2329], ["H", 0.3333, 0.5, 0.2329], ["H", 0.5, 0.8333, 0.2329], ["H", 0.6667, 0.6667, 0.2329], ["H", 0.6667, 0.1667, 0.2329], ["H", 0.8333, 0.5, 0.2329], ["H", 0.0, 0.8333, 0.2329], ["H", 1.0, 0.3333, 0.2329], ["O", 0.1886, 0.3155, 0.5761], ["Si", 0.6722, 0.6002, 0.7605], ["O", 0.8883, 0.5549, 0.6455], ["Ba", 0.6895, 0.004, 0.6873], ["N", 0.8749, 0.3854, 0.7776], ["N", 0.2839, 0.4899, 0.8969], ["Si", 0.5043, 0.1877, 0.589], ["Ba", 0.6383, 0.8869, 0.9453], ["N", 0.9771, 0.116, 0.6522], ["Ba", 0.0344, 0.3419, 0.6111], ["Si", 0.0527, 0.6144, 0.6443], ["N", 0.1366, 0.3116, 0.9605], ["Ba", 0.8802, 0.0343, 0.7558], ["Ba", 0.7633, 0.5152, 0.6875], ["N", 0.2118, 0.2095, 0.8778], ["Si", 0.8249, 0.4504, 0.7511], ["O", 0.2585, 0.849, 0.8555], ["Ba", 0.7529, 0.1564, 0.8364], ["Si", 0.5137, 0.8274, 0.8115], ["Si", 0.0132, 0.3574, 0.784], ["N", 0.3552, 0.193, 0.5805], ["O", 0.389, 0.7932, 0.7351], ["O", 0.1543, 0.7715, 0.657], ["Ba", 0.4673, 0.2094, 0.7153], ["O", 0.2548, 0.9936, 0.8125], ["Ba", 0.125, 0.5898, 0.8419], ["O", 0.9179, 0.397, 0.9119], ["N", 0.3256, 0.5401, 0.7123], ["O", 0.4887, 0.6672, 0.6203], ["Si", 0.3746, 0.0291, 0.9473], ["O", 0.6451, 0.3229, 0.5776], ["Si", 0.1884, 0.3473, 0.8773], ["O", 0.4221, 0.1717, 0.9285], ["Ba", 0.7238, 0.5495, 0.6076], ["O", 0.4888, 0.8369, 0.7796], ["O", 0.5688, 0.733, 0.7076], ["O", 0.4403, 0.0318, 0.7584], ["O", 0.1009, 0.5076, 0.6545], ["O", 0.6258, 0.664, 0.7836], ["O", 0.0961, 0.6463, 0.6128], ["O", 0.9649, 0.224, 0.8038], ["O", 0.2513, 0.9192, 0.7003], ["O", 0.3943, 0.3992, 0.8147], ["O", 0.225, 0.4192, 0.8465], ["O", 0.0173, 0.3028, 0.8754], ["Si", 0.4076, 0.7183, 0.7086], ["Si", 0.0251, 0.1146, 0.6821], ["Ba", 0.4728, 0.2968, 0.8807], ["N", 0.9585, 0.6036, 0.7384], ["Si", 0.9012, 0.2561, 0.8995], ["N", 0.5021, 0.5486, 0.861], ["Si", 0.9416, 0.7437, 0.7308], ["O", 0.6041, 0.219, 0.6724], ["Ba", 0.168, 0.045, 0.6327], ["O", 0.9445, 0.1395, 0.706], ["N", 0.4741, 0.4874, 0.5804], ["O", 0.7287, 0.3792, 0.8217], ["O", 0.944, 0.1696, 0.9207], ["O", 0.1902, 0.8446, 0.5782], ["O", 0.4517, 0.1229, 0.8482], ["O", 0.4633, 0.9386, 0.8217], ["Ba", 0.3435, 0.5041, 0.6562], ["Ba", 0.3851, 0.4526, 0.9434], ["O", 0.8415, 0.1862, 0.9653], ["O", 0.6174, 0.0373, 0.639], ["Si", 0.3899, 0.5122, 0.835], ["O", 0.7428, 0.3446, 0.7276], ["N", 0.7254, 0.4892, 0.773], ["O", 0.9734, 0.8073, 0.6077], ["O", 0.9451, 0.6307, 0.8096], ["Ba", 0.1735, 0.7868, 0.7754], ["Si", 0.0438, 0.7319, 0.5922], ["Si", 0.4928, 0.6484, 0.5891], ["O", 0.0643, 0.3177, 0.7572], ["Si", 0.3303, 0.3311, 0.5901], ["N", 0.2431, 0.0115, 0.9688], ["N", 0.5194, 0.0405, 0.9616], ["O", 0.2921, 0.897, 0.9266], ["Si", 0.5029, 0.9295, 0.7532], ["N", 0.5458, 0.5053, 0.7386], ["O", 0.6786, 0.9052, 0.8186], ["Ba", 0.7783, 0.9662, 0.6129], ["N", 0.945, 0.0097, 0.9597], ["O", 0.3525, 0.6532, 0.5775], ["Si", 0.5416, 0.1231, 0.6473], ["O", 0.6523, 0.5365, 0.9736], ["N", 0.6449, 0.7828, 0.5787], ["Ba", 0.1186, 0.0243, 0.9211], ["N", 0.5343, 0.7576, 0.9016], ["Ba", 0.4691, 0.9479, 0.8901], ["Si", 0.9755, 0.1746, 0.9528], ["Si", 0.2951, 0.8631, 0.6748], ["O", 0.8566, 0.1638, 0.5808], ["O", 0.8125, 0.7416, 0.7475], ["O", 0.6532, 0.0011, 0.7397], ["Si", 0.4915, 0.5536, 0.7122], ["O", 0.7461, 0.1547, 0.8877], ["O", 0.0856, 0.9042, 0.7384], ["Ba", 0.4982, 0.236, 0.7954], ["N", 0.3919, 0.7921, 0.6814], ["O", 0.9619, 0.533, 0.9656], ["Si", 0.3447, 0.9716, 0.8351], ["O", 0.5172, 0.1967, 0.6212], ["N", 0.9315, 0.6085, 0.5709], ["N", 0.1542, 0.0859, 0.6909], ["Ba", 0.1576, 0.6076, 0.9334], ["O", 0.5123, 0.4766, 0.6872], ["O", 0.3751, 0.0012, 0.6547], ["N", 0.4125, 0.6628, 0.8218], ["O", 0.1347, 0.5061, 0.7955], ["O", 0.2889, 0.3186, 0.6204], ["N", 0.9491, 0.786, 0.6989], ["Ba", 0.0492, 0.4163, 0.7128], ["Si", 0.4475, 0.6107, 0.8862], ["Ba", 0.1516, 0.1646, 0.8279], ["O", 0.4966, 0.0444, 0.5784], ["Ba", 0.7217, 0.6974, 0.8274], ["O", 0.3845, 0.665, 0.9629], ["Si", 0.1066, 0.9302, 0.7046], ["Ba", 0.7326, 0.333, 0.9462], ["Si", 0.8269, 0.48, 0.7986], ["Ba", 0.3559, 0.5418, 0.771], ["Ba", 0.3802, 0.8357, 0.6118]]}, "structure_after_r2scan": {"lattice_angstrom": [[9.567, 5.524, 0.0], [-9.567, 5.524, 0.0], [0.0, 0.0, 51.725]], "sites_fractional": [["Ga", 0.9898, 0.5129, 0.5438], ["Ga", 0.1739, 0.8368, 0.5426], ["Ga", 0.9984, 0.9984, 0.5358], ["Ga", 0.1681, 0.3359, 0.5419], ["Ga", 0.3352, 0.6638, 0.5421], ["Ga", 0.3328, 0.166, 0.5434], ["Ga", 0.5018, 0.4963, 0.5431], ["Ga", 0.6662, 0.8244, 0.544], ["Ga", 0.5026, 0.0025, 0.5428], ["Ga", 0.6642, 0.3291, 0.5414], ["Ga", 0.8414, 0.6564, 0.5425], ["Ga", 0.8363, 0.1656, 0.5466], ["N", 0.1681, 0.667, 0.5308], ["N", 0.3358, 0.0025, 0.53], ["N", 0.1666, 0.1659, 0.5297], ["N", 0.336, 0.4991, 0.5293], ["N", 0.5012, 0.8348, 0.5307], ["N", 0.4976, 0.3298, 0.5295], ["N", 0.6733, 0.6601, 0.5303], ["N", 0.8305, 0.9973, 0.5305], ["N", 0.6713, 0.1646, 0.5308], ["N", 0.8239, 0.4886, 0.527], ["N", 0.0035, 0.8327, 0.5302], ["N", 0.0001, 0.3407, 0.5329], ["Ga", 0.1668, 0.6659, 0.4927], ["Ga", 0.3342, 0.0008, 0.4924], ["Ga", 0.1689, 0.1684, 0.4916], ["Ga", 0.3343, 0.5003, 0.4921], ["Ga", 0.5001, 0.834, 0.4928], ["Ga", 0.5003, 0.3338, 0.4923], ["Ga", 0.6674, 0.665, 0.4928], ["Ga", 0.8303, 0.9998, 0.4923], ["Ga", 0.6678, 0.1666, 0.4929], ["Ga", 0.8319, 0.4981, 0.4909], ["Ga", 0.0001, 0.8313, 0.4917], ["Ga", 0.999, 0.3348, 0.4938], ["N", 0.0, 0.5, 0.4799], ["N", 0.1667, 0.8333, 0.4799], ["N", 0.0, 0.0, 0.4799], ["N", 0.1667, 0.3333, 0.4799], ["N", 0.3333, 0.6667, 0.4799], ["N", 0.3333, 0.1667, 0.4799], ["N", 0.5, 0.5, 0.4799], ["N", 0.6667, 0.8333, 0.4799], ["N", 0.5, 0.0, 0.4799], ["N", 0.6667, 0.3333, 0.4799], ["N", 0.8333, 0.6667, 0.4799], ["N", 0.8333, 0.1667, 0.4799], ["Ga", 0.0, 0.5, 0.442], ["Ga", 0.1667, 0.8333, 0.442], ["Ga", 0.0, 0.0, 0.442], ["Ga", 0.1667, 0.3333, 0.442], ["Ga", 0.3333, 0.6667, 0.442], ["Ga", 0.3333, 0.1667, 0.442], ["Ga", 0.5, 0.5, 0.442], ["Ga", 0.6667, 0.8333, 0.442], ["Ga", 0.5, 0.0, 0.442], ["Ga", 0.6667, 0.3333, 0.442], ["Ga", 0.8333, 0.6667, 0.442], ["Ga", 0.8333, 0.1667, 0.442], ["N", 0.1667, 0.6667, 0.4296], ["N", 0.3333, 1.0, 0.4296], ["N", 0.1667, 0.1667, 0.4296], ["N", 0.3333, 0.5, 0.4296], ["N", 0.5, 0.8333, 0.4296], ["N", 0.5, 0.3333, 0.4296], ["N", 0.6667, 0.6667, 0.4296], ["N", 0.8333, 1.0, 0.4296], ["N", 0.6667, 0.1667, 0.4296], ["N", 0.8333, 0.5, 0.4296], ["N", 0.0, 0.8333, 0.4296], ["N", 1.0, 0.3333, 0.4296], ["Ga", 0.1667, 0.6667, 0.3918], ["Ga", 0.3333, 1.0, 0.3918], ["Ga", 0.1667, 0.1667, 0.3918], ["Ga", 0.3333, 0.5, 0.3918], ["Ga", 0.5, 0.8333, 0.3918], ["Ga", 0.5, 0.3333, 0.3918], ["Ga", 0.6667, 0.6667, 0.3918], ["Ga", 0.8333, 1.0, 0.3918], ["Ga", 0.6667, 0.1667, 0.3918], ["Ga", 0.8333, 0.5, 0.3918], ["Ga", 0.0, 0.8333, 0.3918], ["Ga", 1.0, 0.3333, 0.3918], ["N", 0.0, 0.5, 0.3794], ["N", 0.1667, 0.8333, 0.3794], ["N", 0.0, 0.0, 0.3794], ["N", 0.1667, 0.3333, 0.3794], ["N", 0.3333, 0.6667, 0.3794], ["N", 0.3333, 0.1667, 0.3794], ["N", 0.5, 0.5, 0.3794], ["N", 0.6667, 0.8333, 0.3794], ["N", 0.5, 0.0, 0.3794], ["N", 0.6667, 0.3333, 0.3794], ["N", 0.8333, 0.6667, 0.3794], ["N", 0.8333, 0.1667, 0.3794], ["Ga", 0.0, 0.5, 0.3416], ["Ga", 0.1667, 0.8333, 0.3416], ["Ga", 0.0, 0.0, 0.3416], ["Ga", 0.1667, 0.3333, 0.3416], ["Ga", 0.3333, 0.6667, 0.3416], ["Ga", 0.3333, 0.1667, 0.3416], ["Ga", 0.5, 0.5, 0.3416], ["Ga", 0.6667, 0.8333, 0.3416], ["Ga", 0.5, 0.0, 0.3416], ["Ga", 0.6667, 0.3333, 0.3416], ["Ga", 0.8333, 0.6667, 0.3416], ["Ga", 0.8333, 0.1667, 0.3416], ["N", 0.1667, 0.6667, 0.3292], ["N", 0.3333, 1.0, 0.3292], ["N", 0.1667, 0.1667, 0.3292], ["N", 0.3333, 0.5, 0.3292], ["N", 0.5, 0.8333, 0.3292], ["N", 0.5, 0.3333, 0.3292], ["N", 0.6667, 0.6667, 0.3292], ["N", 0.8333, 1.0, 0.3292], ["N", 0.6667, 0.1667, 0.3292], ["N", 0.8333, 0.5, 0.3292], ["N", 0.0, 0.8333, 0.3292], ["N", 1.0, 0.3333, 0.3292], ["H", 0.3333, 1.0, 0.3095], ["H", 0.1667, 0.1667, 0.3095], ["H", 0.3333, 0.5, 0.3095], ["H", 0.5, 0.8333, 0.3095], ["H", 0.6667, 0.6667, 0.3095], ["H", 0.6667, 0.1667, 0.3095], ["H", 0.8333, 0.5, 0.3095], ["H", 0.0, 0.8333, 0.3095], ["H", 1.0, 0.3333, 0.3095], ["Ga", 0.9999, 0.5099, 0.9985], ["Ga", 0.1754, 0.856, 0.9966], ["Ga", 0.9934, 0.0002, 0.9938], ["Ga", 0.1629, 0.3306, 0.9969], ["Ga", 0.3421, 0.6679, 0.997], ["Ga", 0.3144, 0.1429, 0.9986], ["Ga", 0.5184, 0.5053, 0.001], ["Ga", 0.67, 0.8405, 0.0096], ["Ga", 0.4998, 0.0085, 0.9975], ["Ga", 0.6603, 0.3321, 0.0087], ["Ga", 0.8146, 0.65, 0.9975], ["Ga", 0.8376, 0.1767, 0.0014], ["N", 0.1748, 0.6777, 0.0092], ["N", 0.3391, 0.9993, 0.0151], ["N", 0.1591, 0.1617, 0.0113], ["N", 0.34, 0.4976, 0.0102], ["N", 0.501, 0.8393, 0.0118], ["N", 0.487, 0.3228, 0.012], ["N", 0.6702, 0.6746, 0.0152], ["N", 0.8364, 0.0086, 0.0132], ["N", 0.6682, 0.1682, 0.0133], ["N", 0.8288, 0.4997, 0.014], ["N", 0.9903, 0.8278, 0.008], ["N", 0.0049, 0.3448, 0.0124], ["Ga", 0.1687, 0.6701, 0.0481], ["Ga", 0.3337, 0.9996, 0.0509], ["Ga", 0.1651, 0.166, 0.0488], ["Ga", 0.3327, 0.4988, 0.0487], ["Ga", 0.4961, 0.8339, 0.0502], ["Ga", 0.4943, 0.3305, 0.0507], ["Ga", 0.6677, 0.666, 0.0521], ["Ga", 0.838, 0.004, 0.0509], ["Ga", 0.6664, 0.1639, 0.051], ["Ga", 0.8359, 0.5025, 0.0512], ["Ga", 0.9989, 0.8334, 0.0477], ["Ga", 0.0022, 0.3363, 0.0496], ["N", 0.0, 0.5, 0.0626], ["N", 0.1667, 0.8333, 0.0626], ["N", 0.0, 0.0, 0.0626], ["N", 0.1667, 0.3333, 0.0626], ["N", 0.3333, 0.6667, 0.0626], ["N", 0.3333, 0.1667, 0.0626], ["N", 0.5, 0.5, 0.0626], ["N", 0.6667, 0.8333, 0.0626], ["N", 0.5, 0.0, 0.0626], ["N", 0.6667, 0.3333, 0.0626], ["N", 0.8333, 0.6667, 0.0626], ["N", 0.8333, 0.1667, 0.0626], ["Ga", 0.0, 0.5, 0.1004], ["Ga", 0.1667, 0.8333, 0.1004], ["Ga", 0.0, 0.0, 0.1004], ["Ga", 0.1667, 0.3333, 0.1004], ["Ga", 0.3333, 0.6667, 0.1004], ["Ga", 0.3333, 0.1667, 0.1004], ["Ga", 0.5, 0.5, 0.1004], ["Ga", 0.6667, 0.8333, 0.1004], ["Ga", 0.5, 0.0, 0.1004], ["Ga", 0.6667, 0.3333, 0.1004], ["Ga", 0.8333, 0.6667, 0.1004], ["Ga", 0.8333, 0.1667, 0.1004], ["N", 0.1667, 0.6667, 0.1128], ["N", 0.3333, 1.0, 0.1128], ["N", 0.1667, 0.1667, 0.1128], ["N", 0.3333, 0.5, 0.1128], ["N", 0.5, 0.8333, 0.1128], ["N", 0.5, 0.3333, 0.1128], ["N", 0.6667, 0.6667, 0.1128], ["N", 0.8333, 1.0, 0.1128], ["N", 0.6667, 0.1667, 0.1128], ["N", 0.8333, 0.5, 0.1128], ["N", 0.0, 0.8333, 0.1128], ["N", 1.0, 0.3333, 0.1128], ["Ga", 0.1667, 0.6667, 0.1506], ["Ga", 0.3333, 1.0, 0.1506], ["Ga", 0.1667, 0.1667, 0.1506], ["Ga", 0.3333, 0.5, 0.1506], ["Ga", 0.5, 0.8333, 0.1506], ["Ga", 0.5, 0.3333, 0.1506], ["Ga", 0.6667, 0.6667, 0.1506], ["Ga", 0.8333, 1.0, 0.1506], ["Ga", 0.6667, 0.1667, 0.1506], ["Ga", 0.8333, 0.5, 0.1506], ["Ga", 0.0, 0.8333, 0.1506], ["Ga", 1.0, 0.3333, 0.1506], ["N", 0.0, 0.5, 0.163], ["N", 0.1667, 0.8333, 0.163], ["N", 0.0, 0.0, 0.163], ["N", 0.1667, 0.3333, 0.163], ["N", 0.3333, 0.6667, 0.163], ["N", 0.3333, 0.1667, 0.163], ["N", 0.5, 0.5, 0.163], ["N", 0.6667, 0.8333, 0.163], ["N", 0.5, 0.0, 0.163], ["N", 0.6667, 0.3333, 0.163], ["N", 0.8333, 0.6667, 0.163], ["N", 0.8333, 0.1667, 0.163], ["Ga", 0.0, 0.5, 0.2008], ["Ga", 0.1667, 0.8333, 0.2008], ["Ga", 0.0, 0.0, 0.2008], ["Ga", 0.1667, 0.3333, 0.2008], ["Ga", 0.3333, 0.6667, 0.2008], ["Ga", 0.3333, 0.1667, 0.2008], ["Ga", 0.5, 0.5, 0.2008], ["Ga", 0.6667, 0.8333, 0.2008], ["Ga", 0.5, 0.0, 0.2008], ["Ga", 0.6667, 0.3333, 0.2008], ["Ga", 0.8333, 0.6667, 0.2008], ["Ga", 0.8333, 0.1667, 0.2008], ["N", 0.1667, 0.6667, 0.2132], ["N", 0.3333, 1.0, 0.2132], ["N", 0.1667, 0.1667, 0.2132], ["N", 0.3333, 0.5, 0.2132], ["N", 0.5, 0.8333, 0.2132], ["N", 0.5, 0.3333, 0.2132], ["N", 0.6667, 0.6667, 0.2132], ["N", 0.8333, 1.0, 0.2132], ["N", 0.6667, 0.1667, 0.2132], ["N", 0.8333, 0.5, 0.2132], ["N", 0.0, 0.8333, 0.2132], ["N", 1.0, 0.3333, 0.2132], ["H", 0.3333, 1.0, 0.2329], ["H", 0.1667, 0.1667, 0.2329], ["H", 0.3333, 0.5, 0.2329], ["H", 0.5, 0.8333, 0.2329], ["H", 0.6667, 0.6667, 0.2329], ["H", 0.6667, 0.1667, 0.2329], ["H", 0.8333, 0.5, 0.2329], ["H", 0.0, 0.8333, 0.2329], ["H", 1.0, 0.3333, 0.2329], ["O", 0.1888, 0.3135, 0.5766], ["Si", 0.6721, 0.6024, 0.7607], ["O", 0.8846, 0.5475, 0.646], ["Ba", 0.6838, 0.0032, 0.6885], ["N", 0.8744, 0.3873, 0.7777], ["N", 0.2884, 0.5051, 0.8974], ["Si", 0.5021, 0.1834, 0.5892], ["Ba", 0.6364, 0.8924, 0.9456], ["N", 0.983, 0.1189, 0.6508], ["Ba", 0.0281, 0.3248, 0.6131], ["Si", 0.0495, 0.6092, 0.6442], ["N", 0.1358, 0.3145, 0.9606], ["Ba", 0.888, 0.0412, 0.7546], ["Ba", 0.7614, 0.5119, 0.6884], ["N", 0.2124, 0.2211, 0.8798], ["Si", 0.8217, 0.4499, 0.7514], ["O", 0.2527, 0.853, 0.8554], ["Ba", 0.7631, 0.1661, 0.8362], ["Si", 0.5148, 0.8365, 0.8126], ["Si", 0.0162, 0.3646, 0.7837], ["N", 0.3547, 0.1908, 0.5806], ["O", 0.3892, 0.7917, 0.7358], ["O", 0.149, 0.7655, 0.6573], ["Ba", 0.4617, 0.2076, 0.7157], ["O", 0.2498, 0.9876, 0.8108], ["Ba", 0.1234, 0.593, 0.8408], ["O", 0.917, 0.4071, 0.9127], ["N", 0.3247, 0.5386, 0.7129], ["O", 0.4926, 0.6676, 0.6203], ["Si", 0.3748, 0.0348, 0.9474], ["O", 0.6441, 0.3184, 0.5779], ["Si", 0.1907, 0.3601, 0.8783], ["O", 0.4231, 0.1816, 0.9297], ["Ba", 0.7205, 0.5424, 0.6086], ["O", 0.4846, 0.8447, 0.781], ["O", 0.5669, 0.7324, 0.7076], ["O", 0.4403, 0.0353, 0.7572], ["O", 0.1, 0.5037, 0.6542], ["O", 0.6262, 0.6689, 0.7835], ["O", 0.0929, 0.6444, 0.6129], ["O", 0.9761, 0.2375, 0.8046], ["O", 0.2461, 0.9163, 0.7002], ["O", 0.3982, 0.408, 0.8156], ["O", 0.2284, 0.4277, 0.8473], ["O", 0.0201, 0.3177, 0.8762], ["Si", 0.405, 0.7162, 0.7091], ["Si", 0.0246, 0.1155, 0.6811], ["Ba", 0.4751, 0.3062, 0.8808], ["N", 0.9527, 0.6022, 0.7376], ["Si", 0.9016, 0.2675, 0.8999], ["N", 0.5051, 0.558, 0.8617], ["Si", 0.9386, 0.7445, 0.7305], ["O", 0.5992, 0.2127, 0.6727], ["Ba", 0.1678, 0.042, 0.6323], ["O", 0.9428, 0.1425, 0.7045], ["N", 0.475, 0.4859, 0.5804], ["O", 0.7261, 0.3785, 0.8218], ["O", 0.9433, 0.1789, 0.9208], ["O", 0.1853, 0.8425, 0.5786], ["O", 0.4321, 0.1312, 0.847], ["O", 0.469, 0.95, 0.824], ["Ba", 0.3437, 0.5042, 0.6566], ["Ba", 0.3816, 0.4488, 0.9427], ["O", 0.8409, 0.1918, 0.9656], ["O", 0.6132, 0.0317, 0.6393], ["Si", 0.3931, 0.5213, 0.8358], ["O", 0.739, 0.3413, 0.7281], ["N", 0.724, 0.4907, 0.7733], ["O", 0.9671, 0.8021, 0.6081], ["O", 0.9419, 0.6311, 0.8099], ["Ba", 0.1705, 0.7835, 0.7749], ["Si", 0.0388, 0.7279, 0.5925], ["Si", 0.4942, 0.6474, 0.589], ["O", 0.0647, 0.3215, 0.757], ["Si", 0.3315, 0.3297, 0.5904], ["N", 0.2418, 0.0126, 0.969], ["N", 0.5183, 0.0441, 0.9619], ["O", 0.2946, 0.9055, 0.9261], ["Si", 0.5025, 0.9317, 0.7536], ["N", 0.5459, 0.5061, 0.7389], ["O", 0.6809, 0.9117, 0.8189], ["Ba", 0.7717, 0.9526, 0.6143], ["N", 0.9437, 0.0141, 0.9597], ["O", 0.3537, 0.6525, 0.5777], ["Si", 0.5371, 0.1175, 0.6475], ["O", 0.6514, 0.5344, 0.9734], ["N", 0.6456, 0.7812, 0.5784], ["Ba", 0.1205, 0.0338, 0.9215], ["N", 0.541, 0.7724, 0.9014], ["Ba", 0.4698, 0.9557, 0.8892], ["Si", 0.9738, 0.1788, 0.9528], ["Si", 0.2901, 0.8589, 0.675], ["O", 0.8564, 0.1517, 0.581], ["O", 0.8124, 0.7432, 0.7478], ["O", 0.6536, 0.9991, 0.7404], ["Si", 0.4906, 0.5531, 0.7126], ["O", 0.7473, 0.1671, 0.8878], ["O", 0.083, 0.9055, 0.738], ["Ba", 0.4953, 0.2398, 0.7952], ["N", 0.3878, 0.7892, 0.6819], ["O", 0.9622, 0.5411, 0.966], ["Si", 0.3388, 0.975, 0.8347], ["O", 0.514, 0.1918, 0.6213], ["N", 0.9272, 0.6045, 0.5712], ["N", 0.1525, 0.0866, 0.6907], ["Ba", 0.1603, 0.6153, 0.934], ["O", 0.5116, 0.4763, 0.6874], ["O", 0.3702, 0.9952, 0.6544], ["N", 0.4129, 0.671, 0.8227], ["O", 0.1366, 0.5179, 0.794], ["O", 0.2945, 0.3184, 0.6208], ["N", 0.945, 0.7868, 0.6986], ["Ba", 0.0481, 0.4182, 0.7127], ["Si", 0.4519, 0.6236, 0.8864], ["Ba", 0.1604, 0.1731, 0.8295], ["O", 0.4941, 0.0399, 0.5785], ["Ba", 0.7226, 0.7018, 0.8269], ["O", 0.3852, 0.6659, 0.963], ["Si", 0.1027, 0.9301, 0.7043], ["Ba", 0.7287, 0.3382, 0.9465], ["Si", 0.8244, 0.4802, 0.7987], ["Ba", 0.36, 0.5507, 0.7715], ["Ba", 0.376, 0.8309, 0.6122]]}, "definitions": "The barrier for holes is the channel's valence edge less the insulator's, and that for electrons is the insulator's conduction edge less the channel's. By our own rule, the glass's valence edge passes over one filled level for every 20 anions, which in oxides usually puts it 0.2 to 0.7 eV under the highest, and with nitrogen can put it further. Its conduction edge passes over up to as many empty levels that are spread over fewer than ten atoms.", "run_times": ["r²SCAN and HSE06 on the channel's crystal (4 atoms): 11 s on 16 vCPUs (Intel Xeon).", "melt, quench and vibrations of the glass with PET-MAD, 6 runs (106 atoms): 1,385 to 3,229 s each on 4 vCPUs (AMD EPYC).", "r²SCAN relaxation of the glass in the DFT code, 6 runs (106 atoms): 130 to 795 s each on 16 vCPUs (AMD EPYC, Intel Xeon).", "levels of the glass in the DFT code, once with HSE06 and twice with dielectric-dependent PBE0, 6 runs (106 atoms): 310 to 384 s each on 16 vCPUs (Intel Xeon).", "melt and quench of the insulator on the channel with PET-MAD, 10 runs (291 atoms): 984 to 1,784 s each on 16 vCPUs (AMD EPYC, Intel Xeon).", "r²SCAN relaxation of the stack in the DFT code, 10 runs (381 atoms): 373 to 1,045 s each on 16 vCPUs (AMD EPYC, Intel Xeon)."]}